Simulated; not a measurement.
{"formula": "Sr2TaN3", "space_group": "C2/c", "property": "point defect", "of": {"defect": "interstitial H"}, "method": {"name": "HSE06 supercell at one k-point, with the atoms held where r²SCAN left them after a search in PBEsol, and corrected for its size", "program": "VASP 6.6.1, with our DFT code for the band gap and the permittivities, and pydefect 0.10.1 for the correction", "known_error": "Hydrogen's levels were 0.09 eV from measured ones on average in eight semiconductors, though in wide gaps it came out deep where a shallow state is also seen."}, "notes": ["Charges from +1 to −1 were calculated, in a supercell of 72 atoms whose images lie 10.6 Å apart. There, at one mean-value k-point, away from Γ, VASP relaxed eleven defect structures with PBEsol, and then, with r²SCAN, the best at each charge that the defect held. A relaxation stops, often at its first step in the second functional, once it is predicted to gain under 4 meV more in the first or 8 meV in the second, and that gain is counted. One that runs out of steps may have up to 50 meV left. The size correction (after Kumagai and Oba) uses a static permittivity of 12.4 to 15.8 by axis.", "VASP then ran HSE06 on four of the defect's structures and on the perfect cell, with the atoms held. Those are the states that were stable in r²SCAN or might become so, and the hybrid hasn't tested any other charge. The valence-band top is the perfect cell's highest level, moved by r²SCAN's step from its k-point to the true top, and the gap of 3.5 eV is HSE06's by our DFT code. These values leave out spin–orbit coupling, which hardly changes the ground state's gap.", "Only its likeliest places were calculated, so a lower one may have been missed. Only the nearest neighbours are listed, so longer bonds may be left out.", "The remaining notes are on the crystal's structure and ground state.", "The gap in r²SCAN is typically 20 to 30% too narrow, by our tests."], "caution": "Some of these results are doubtful; see the notes after them.", "structure": {"cell": {"a": 6.014, "b": 11.276, "c": 12.593, "beta": 92.23}, "sites": [["Sr", "8f", 0.2309, 0.116, 0.4234], ["Sr", "8f", 0.2445, 0.2013, 0.8594], ["Ta", "8f", 0.2347, 0.4982, 0.3364], ["N", "4e", 0, 0.5822, 0.25], ["N", "4e", 0, 0.9999, 0.25], ["N", "8f", 0.1714, 0.3373, 0.3745], ["N", "8f", 0.2117, 0.0934, 0.0411]], "relaxed_in": "r²SCAN", "starting_structure": "a measured one from the Crystallography Open Database"}, "values": {"host_band_gap_eV": 3.51, "stable_charges": [1, -1], "transition_levels": [{"charges": "+1/-1", "above_valence_band_eV": 2.32, "below_conduction_band_eV": 1.19}]}, "ground_state": {"method": "r²SCAN", "program": "our DFT code", "energy_above_hull_meV_per_atom": 0, "magnetic_order": "none"}, "notes_on_the_results": {"notes": ["As the Fermi level rises through the gap, the defect's charge goes from +1 to −1. (+1/−1) lies 2.32 eV above the valence-band top and 1.19 eV below the conduction-band bottom. It takes more than one electron at once (negative U), and there the charge 0 lies 0.50 eV higher.", "Counting from the valence-band top, the study from r²SCAN's energies, in the same gap, has (+1/−1) at 2.25 eV.", "At a charge of +1, it has 1 N at 1.03 Å. At a charge of −1, it has 2 Ta at 1.90 to 2.25 Å, 2 Sr at 2.15 to 2.31 Å and 1 N at 2.29 Å.", "HSE06 often makes so wide a gap too narrow, by a few tenths of an eV or, in the widest, by over 2 eV, so levels may lie further from one edge or both than is given, and one just inside the true gap may be missed.", "The remaining notes are on the crystal's structure and ground state.", "An estimate puts this formula's other structure higher. It rests on a stored DFT result in our DFT code's r²SCAN+rVV10, shifted by a fit to the scale of our DFT code's r²SCAN. Only the shift depends on a structure that a learned potential relaxed."]}, "run_times": {"this_property": ["Our DFT code, r²SCAN single point (24 atoms, 24 k-points): 18 s on 4 vCPUs (AMD EPYC).", "Our DFT code, HSE06 single point with band energies (24 atoms, 24 k-points, bands at 6 k-points): 3.8 min on 16 vCPUs (AMD EPYC).", "Our DFT code, r²SCAN single point with band energies (24 atoms, 50 k-points, bands at 4 k-points): 10 s on 16 vCPUs (AMD EPYC).", "Our DFT code, r²SCAN DFPT Γ-point phonons, permittivity and Born charges with their ground state (24 atoms, 40 k-points, further k-points of its own for the field's response): 67 s on 16 vCPUs (AMD EPYC).", "pydefect, finite-size charge corrections, 19 runs: 1 to 4 s each on 4 vCPUs, summing to 50 s.", "Its runs, timed or not, include those on the perfect crystal, and the semilocal search for the defect's structures."]}}